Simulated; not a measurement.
{"formula": "Y3Mg3Ni2", "space_group": "C2/m", "property": "relaxed structure and formation energy", "method": {"name": "r²SCAN", "program": "dft", "known_error": "On alloys and other crystals with few anions or none in our tests, it missed measured formation enthalpies by 0.05 eV per atom and volumes by 1.5% on average. Its competing phases and elements may have used any of our builds. Put on one zero, their energies agreed within 0.13 meV per atom in nine of ten, but about one magnetic run in fifty ended in another state."}, "notes": ["A learned potential took the relaxation's first steps, and DFT finished it. No distortion of lower symmetry was looked for, except any that an order of spins or orbitals brings, so the crystal may be unstable against one.", "The hull is built from a list of measured and predicted phases of these elements, in the same method. Most of those were relaxed by a learned potential and then loosely by DFT, which in a few left the potential's cell as it was.", "In our tests the cohesive energies of 22 transition metals missed by 0.4 eV per atom on average, and a compound carries its elements' errors in proportion.", "The states at the Fermi level are averaged over about 0.1 eV.", "A label such as Y1 counts that element's sites, in the structure's order.", "The formation energy is relative to hcp Y (ferromagnetic in r²SCAN, unlike the real metal; the moments lower that metal by about 40 meV per Y atom), hcp Mg and ferromagnetic fcc Ni.", "Our list of phases has no other structure of this formula, so none was compared."], "values": {"formation_energy_eV_per_atom": -0.192, "energy_above_hull_meV_per_atom": 56, "cohesive_energy_eV_per_atom": 3.54, "band_gap_eV": 0.0, "states_at_fermi_level_per_eV_per_atom": 0.8, "unenhanced_sommerfeld_coefficient_mJ_per_K2_per_mol_of_atoms": 1.89, "density_g_per_cm3": 4.14, "volume_Å3_per_atom": 22.9, "magnetic_order": "none", "dimensions_of_bonding": 3, "is_polar": false, "nearest_neighbours_Å": {"Ni–Ni": 2.55, "Mg–Ni": 2.59, "Y–Ni": 2.74, "Y–Mg": 3.2}, "neighbours": {"Y1": "8 Mg (4 at 3.20 and 4 at 3.29 Å) and 4 Y (2 at 3.88 and 2 at 3.96 Å)", "Y2": "4 Ni (1 at 2.74, 1 at 2.84 and 2 at 2.89 Å), 7 Mg at 3.33 to 3.60 Å and 4 Y (2 at 3.74, 1 at 3.88 and 1 at 3.96 Å)", "Mg1": "8 Y (4 at 3.29 and 4 at 3.60 Å) and 4 Mg (2 at 3.52 and 2 at 3.59 Å)", "Mg2": "3 Ni (2 at 2.59 and 1 at 2.61 Å), 7 Y at 3.20 to 3.44 Å and 2 Mg at 3.52 and 3.59 Å", "Ni": "2 Ni at 2.55 Å, 3 Mg (2 at 2.59 and 1 at 2.61 Å) and 4 Y (1 at 2.74, 1 at 2.84 and 2 at 2.89 Å)"}, "lowest_mixture_of_other_formulas": [{"formula": "YMgNi", "space_group": "Cmcm", "share_of_atoms": 0.5, "formation_energy_eV_per_atom": -0.289, "structure_is_by_analogy": true}, {"formula": "Y4Mg3Ni2", "space_group": "P2/m", "share_of_atoms": 0.375, "formation_energy_eV_per_atom": -0.241, "structure_is_from": "OQMD"}, {"formula": "YMg2", "space_group": "P6_3/mmc", "share_of_atoms": 0.125, "formation_energy_eV_per_atom": -0.108, "structure_is_from": "the Materials Project"}], "energy_above_that_mixture_meV_per_atom": 56}, "structure": {"cell": {"a": 17.616, "b": 4.108, "c": 5.148, "beta": 100.43}, "sites": [["Y", "2a", 0, 0, 0], ["Y", "4i", 0.1704, 0, 0.5942], ["Mg", "2d", 0, 0.5, 0.5], ["Mg", "4i", 0.3586, 0, 0.9225], ["Ni", "4i", 0.2325, 0, 0.1229]], "relaxed_in": "r²SCAN", "before_relaxation": {"source": "a calculated one from the Alexandria database", "space_group": "C2/m", "cell": {"a": 17.471, "b": 4.161, "c": 5.142, "beta": 100.38}, "sites": [["Y", "2a", 0, 0, 0], ["Y", "4i", 0.1692, 0, 0.594], ["Mg", "2d", 0, 0.5, 0.5], ["Mg", "4i", 0.3596, 0, 0.9207], ["Ni", "4i", 0.2321, 0, 0.1263]]}}, "notes_on_the_results": {"notes": ["No lower state came from starting with parallel or opposed spins."]}, "run_times": {"relaxation_and_ground_state": ["The learned potential PET-OMat, first guess at the structure, which DFT may not use (8 atoms): 9 s on 4 vCPUs (AMD EPYC).", "r²SCAN single point, 9 runs (8 atoms): from 11 s (196 k-points, light settings) to 38 s (196 k-points, spin-polarised, light settings) on 4 vCPUs (AMD EPYC), summing to 3.5 min.", "r²SCAN single point, 7 runs: from 12 s (8 atoms, 540 k-points) to 33 s (16 atoms, 100 k-points, spin-polarised, light settings) on 16 vCPUs (AMD EPYC), summing to 2.2 min.", "r²SCAN relaxation (8 atoms, 243 k-points, 6 steps): 13 s on 16 vCPUs (AMD EPYC).", "r²SCAN single point with band energies (8 atoms, 240 k-points, bands at 339 k-points): 11 s on 16 vCPUs (AMD EPYC).", "Together these used 56 vCPU-minutes."]}}